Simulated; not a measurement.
{"formula": "MgCoCm2O6", "space_group": "P2_1/c", "property": "electric field gradients and quadrupole couplings", "method": {"name": "r²SCAN+U (U = 2.3 eV on Co)", "program": "dft", "known_error": "In our tests on 74 crystals, none a known magnet or with a U, 83 quadrupole couplings lay typically 10% from the measured ones, but small ones can be far off, and in four salts with nearly degenerate d orbitals Fe's Mössbauer splittings were mostly 1.6 to 3 times too large."}, "notes": ["The gradients are for atoms at rest. Vzz is the tensor's principal value of largest size. A coupling is the size of eQVzz/h, for the isotope's tabulated quadrupole moment Q (Stone, IAEA, INDC(NDS)-0833, 2021). A site's number counts its element's sites in the structure's order.", "Spin–orbit coupling is left out, which can move the gradients at and beside Cm. In our tests it moved some heavy elements' by next to nothing, and Bi's in Bi₂Se₃ by over half.", "The gradients are those of the magnetic state, whose order, uneven filling of the orbitals or slight distortion can give a site a gradient or an asymmetry that the structure's symmetry forbids. Where it makes a site's atoms differ, the largest is given. An NQR line leaves out the hyperfine field of that order, which would split it.", "The remaining notes are on the crystal's structure and ground state.", "Nearly all the compounds of Cm from which the hull is built are copies of like elements' compounds, so a missing competing phase is likelier than usual.", "In our tests on oxides, the gap in r²SCAN with a U missed measured ones by 0.5 eV on average, and was about as often too wide as too narrow.", "With spin–orbit coupling a gap in r²SCAN+U is usually too narrow, so it needn't be nearer the real one than the gap without.", "r²SCAN+U can choose the wrong magnetic order, or give one to a crystal that really has none."], "caution": "Some of these results are doubtful; see the notes after them.", "values": {"sites": {"Mg": {"Vzz_1e21_V_per_m2": -0.177, "asymmetry": 0.93, "isotope": "25Mg", "quadrupole_coupling_size_MHz": 0.851, "highest_NQR_line_MHz": 0.228}, "Co": {"Vzz_1e21_V_per_m2": 14.3, "asymmetry": 0.2, "Vzz_axis": "at 54° to its shortest bond (to O)", "isotope": "59Co", "quadrupole_coupling_size_MHz": 145, "highest_NQR_line_MHz": 30.9}, "Cm": {"Vzz_1e21_V_per_m2": null}, "O1": {"Vzz_1e21_V_per_m2": 8.32, "asymmetry": 0.26, "isotope": "17O", "quadrupole_coupling_size_MHz": 5.15, "highest_NQR_line_MHz": 1.52}, "O2": {"Vzz_1e21_V_per_m2": 8.03, "asymmetry": 0.15, "isotope": "17O", "quadrupole_coupling_size_MHz": 4.97, "highest_NQR_line_MHz": 1.48}, "O3": {"Vzz_1e21_V_per_m2": 8.27, "asymmetry": 0.16, "isotope": "17O", "quadrupole_coupling_size_MHz": 5.12, "highest_NQR_line_MHz": 1.53}}}, "structure": {"cell": {"a": 5.371, "b": 5.479, "c": 9.315, "beta": 125.04}, "sites": [["Mg", "2a", 0, 0, 0], ["Co", "2d", 0.5, 0, 0.5], ["Cm", "4e", 0.2622, 0.049, 0.7499], ["O", "4e", 0.1782, 0.0204, 0.2607], ["O", "4e", 0.2644, 0.7008, 0.0429], ["O", "4e", 0.3458, 0.2211, 0.0451]], "relaxed_in": "r²SCAN+U (U = 2.3 eV on Co)", "starting_structure": "a guess, made by putting other elements into another crystal's structure, with its cell estimated from like compounds, by learned potentials and a fit to DFT's volumes"}, "ground_state": {"method": "r²SCAN+U", "program": "dft", "energy_above_hull_meV_per_atom": 34, "magnetic_order": "antiferromagnetic", "kind_of_order_is_decided_in_this_method": false}, "notes_on_the_results": {"notes": ["In 10²¹ V/m², Vzz comes out as −27.7 (asymmetry 0.23) at Cm. That isn't given as a value, since the f shell may be partly filled, and this calculation can't be relied on for which of its orbitals are filled.", "By Löwdin's projections, Co's d orbitals hold 7.06 electrons, and dxy + dx²−y² − (dxz + dyz)/2 − dz² is +0.47, with z along the axis of Vzz. These counts move charge from anions to cations, so they compare only between sites with like neighbours, and to about 0.03 electron. A positive imbalance makes Vzz more positive, but uneven p orbitals, which aren't counted, often outweigh it.", "Where the asymmetry is near 1, Vzz's sign and axis say little.", "The remaining notes are on the crystal's structure and ground state.", "One compound that might be among its lowest competing phases, Co₃Cm₄O₁₀ (structure by analogy, space group P2_1/c, with 68 atoms in its primitive cell), went uncalculated, so the energy above the hull may be too low.", "The magnetic order is undecided, since the lowest states are too close to rank with confidence.", "The electrons with a U may settle in several states, and this is the lowest that a search found in this cell."]}, "run_times": {"this_property": ["r²SCAN+U single point with electric field gradients (20 atoms, 200 k-points, spin-polarised): 93 s on 16 vCPUs (Intel Xeon).", "r²SCAN+U single point (20 atoms, 200 k-points, spin-polarised): 2.0 min on 16 vCPUs (Intel Xeon).", "Together these used 56 vCPU-minutes."]}}